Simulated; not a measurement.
{"formula": "V2MnSi6", "space_group": "C222", "property": "magnetic ground state among collinear orders", "method": {"name": "r²SCAN", "program": "dft", "known_error": "On metals of V to Ni other than oxides and halides in our tests, it told rightly whether a magnet has a net moment or is an antiferromagnet in 82 of 96, made strong magnets' net moments 14% too large on average, and gave moments to 13 of 22 that have no magnetic order. Its competing phases and elements may have used any of our builds. Put on one zero, their energies agreed within 0.13 meV per atom in nine of ten, but about one magnetic run in fifty ended in another state."}, "notes": ["The moments are spins alone, and a site's is that within a sphere whose radius is about 0.4 of its atom's shortest bond.", "A label such as Si1 counts that element's sites, in the structure's order.", "Moments that are too large can reverse the polarisation's sign, as they do in iron.", "In our tests r²SCAN made most magnetic metals' net moments too large, a few by over half. A weak moment can be several times too large, and even a large one may not be real."], "caution": "Some of these results are doubtful; see the notes after them.", "values": {"magnetic_order": "ferromagnetic", "kind_of_order_is_decided_in_this_method": true, "net_moment_μB_per_formula_unit": 0.97, "magnetisation_T": 0.1, "site_moments_μB": {"Mn": 1.18, "Si1": -0.04}, "spin_polarisation_at_fermi_level_percent": -83, "list_of_orders": [{"order": "parallel spins", "energy_meV_per_magnetic_atom": 0}, {"order": "spins opposed in half of the Mn–Mn pairs at 4.43 Å, 1/4 at 4.47 Å and none at 6.33 Å", "energy_meV_per_magnetic_atom": 9.6}, {"order": "spins opposed in all of the Mn–Mn pairs at 4.43 Å, half at 4.47 Å and all at 6.33 Å", "energy_meV_per_magnetic_atom": 23}, {"order": "spins opposed in all of the Mn–Mn pairs at 4.43 Å, half at 4.47 Å and none at 6.33 Å", "energy_meV_per_magnetic_atom": 23}]}, "structure": {"cell": {"a": 4.432, "b": 7.767, "c": 6.327}, "sites": [["V", "4k", 0.25, 0.25, 0.6717], ["Mn", "2a", 0, 0, 0], ["Si", "4g", 0, 0.3362, 0], ["Si", "8l", 0.2471, 0.4175, 0.333]], "relaxed_in": "r²SCAN", "starting_structure": "a calculated one from the Materials Project"}, "ground_state": {"method": "r²SCAN", "program": "dft", "energy_above_hull_meV_per_atom": 22}, "notes_on_the_results": {"notes": ["By their coarse meshes of k-points, the list's energies can be several meV off.", "The polarisation is averaged over about 0.1 eV, and is negative since it favours the minority spin.", "This is the lowest state found from 12 collinear starts. The list's distances and energies, per Mn, are from rougher runs with fewer k-points, on the structure relaxed from parallel spins. With the two compared states relaxed and with the full k-points, the best other state of short period (spins opposed in all of the pairs at 4.43 Å, half at 4.47 Å and all at 6.33 Å) lies 21 meV per Mn higher. An order that turns over less often, as with two layers up and two down, or unevenly, as with one spin in four, lies closer to parallel spins, at +8.1 meV per Mn with the full k-points, but isn't counted as the best other state. The list leaves out further states, from +56 up.", "By our own fit to the orders' energies, the Mn–Mn pairs at 4.43 Å favour opposed spins, yet this order has them parallel. So a non-collinear order, which this search leaves out, may be lower.", "It isn't a half-metal: the majority spin has a gap of 0.30 eV, but the Fermi level lies 0.14 eV below it."]}}